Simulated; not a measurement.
{"material": "amorphous Si₀.₅Ti₀.₅O₁.₂₂N₀.₅₂ on 4H-SiC", "family": "amorphous insulators on GaN and silicon carbide", "design": {"channel": "4H-SiC", "host": "Si", "guest": "Ti", "share": 0.5, "nitrogen": 0.3}, "what": "one periodic stack of amorphous Si₀.₅Ti₀.₅O₁.₂₂N₀.₅₂ and 4H-SiC(0001), with two interfaces", "formula": "Ti20C120H24N24O56Si140", "method": "Quenched from the melt with the learned potential PET-MAD, and partly relaxed in r²SCAN with the channel's inner planes held. The barriers use this stack's line-up, HSE06 edges for the channel, and dielectric-dependent PBE0 edges for the vibrating glass. The channel is two mirrored halves, whose backs are capped with hydrogen and face each other across a gap.", "check_against_measurements": {"summary": "Barriers for holes were compared with 18 photoemission values from three groups, mostly of simple oxides on GaN. A change of insulator within one group's values was 0.63 eV off, against 1.03 eV for predicting no change, but among the metal oxides alone it was hardly better than predicting no change. Barriers for electrons failed the same check (1.6 eV off, no better than no change), and oxynitrides, the interface's own dipole and the other properties are unchecked.", "properties": {"barrier for holes": {"bar": "missed, with an error in a change of 0.63 eV, where 0.5 was allowed and predicting no change gives 1.03", "least_change_taken_as_resolved": "0.65 eV"}}, "failed": {"barrier for electrons": "an error in a change of 1.63 eV, against a bar of 0.50 and 1.60 for predicting no change"}}, "known_limit": "Against 12 measured cases on GaN and SiC, ten of this method's conduction edges were within about 0.8 eV, as often high as low. MgO's was about 3 eV too low, and that of an oxide of Al and Ti 1.5 eV too high. So a change in the barrier for electrons between insulators was no better than predicting none.", "caveats": ["By our own rule, a cell is partly crystallised if its cations' strongest Bragg peak is over half a perfect crystal's. Glassy ones have 0.15 to 0.4 of it, and some lie between.", "The hybrid's gaps of these glasses can miss those of real films by about 2 eV either way. Silica's is 9.9 eV against a measured 8.9 (Afanas'ev and Stesmans, 2000), and MgO's barriers on GaN are 2.3 eV for holes and 0.1 for electrons, against a measured 1.2 and 2.8 (Supardan and colleagues, 2019)."], "against_photoemission": "This very pair wasn't compared. In the check's SiO₂ on 4H-SiC, the insulator's conduction edge over the channel's valence edge is 0.13 eV above one group's measured value, and the barrier for holes is 0.88 eV above one group's measured value. Nitrogen moves the valence edge, and this design may miss by another amount.", "quench_ps": 13.8, "partly_crystallised": false, "strongest_bragg_peak_of_the_cations": 0.208, "barriers_ev": {"electrons": 0.682, "holes": 0.752}, "r2scan_gap_at_one_k_point_ev": 1.678, "largest_force_left_ev_angstrom": 0.056, "structure_from_learned_potential": {"lattice_angstrom": [[9.228, 5.328, 0.0], [-9.228, 5.328, 0.0], [0.0, 0.0, 45.344]], "sites_fractional": [["Si", 0.0033, 0.503, 0.6045], ["Si", 0.1651, 0.8314, 0.6057], ["Si", 0.0, 0.0014, 0.6038], ["Si", 0.1675, 0.3318, 0.6051], ["Si", 0.3318, 0.6688, 0.6047], ["Si", 0.3322, 0.166, 0.6034], ["Si", 0.4941, 0.4969, 0.6035], ["Si", 0.6642, 0.8321, 0.6023], ["Si", 0.5011, 0.9983, 0.6048], ["Si", 0.6656, 0.3376, 0.6037], ["Si", 0.8296, 0.6659, 0.6019], ["Si", 0.8323, 0.1705, 0.6076], ["C", 0.1667, 0.667, 0.5897], ["C", 0.3339, 0.9994, 0.5916], ["C", 0.1655, 0.1663, 0.5899], ["C", 0.3303, 0.5, 0.5909], ["C", 0.4989, 0.8334, 0.5894], ["C", 0.4993, 0.3333, 0.5894], ["C", 0.6624, 0.6643, 0.5895], ["C", 0.8321, 0.0029, 0.5914], ["C", 0.6663, 0.1694, 0.5921], ["C", 0.834, 0.5006, 0.5904], ["C", 0.9978, 0.833, 0.5907], ["C", 0.9999, 0.3325, 0.5921], ["Si", 0.1669, 0.6667, 0.5488], ["Si", 0.3334, 0.9995, 0.5493], ["Si", 0.1663, 0.1668, 0.5486], ["Si", 0.3324, 0.5, 0.549], ["Si", 0.4991, 0.8332, 0.5484], ["Si", 0.4999, 0.3332, 0.5483], ["Si", 0.6654, 0.666, 0.5481], ["Si", 0.8333, 0.0014, 0.5492], ["Si", 0.6665, 0.167, 0.5494], ["Si", 0.8338, 0.5001, 0.5485], ["Si", 0.9998, 0.8332, 0.5488], ["Si", 0.0001, 0.3329, 0.5496], ["C", 0.1667, 0.5, 0.5351], ["C", 0.3333, 0.8333, 0.5351], ["C", 0.1667, 1.0, 0.5351], ["C", 0.3333, 0.3333, 0.5351], ["C", 0.5, 0.6667, 0.5351], ["C", 0.5, 0.1667, 0.5351], ["C", 0.6667, 0.5, 0.5351], ["C", 0.8333, 0.8333, 0.5351], ["C", 0.6667, 1.0, 0.5351], ["C", 0.8333, 0.3333, 0.5351], ["C", 0.0, 0.6667, 0.5351], ["C", 0.0, 0.1667, 0.5351], ["Si", 0.1667, 0.5, 0.4933], ["Si", 0.3333, 0.8333, 0.4933], ["Si", 0.1667, 1.0, 0.4933], ["Si", 0.3333, 0.3333, 0.4933], ["Si", 0.5, 0.6667, 0.4933], ["Si", 0.5, 0.1667, 0.4933], ["Si", 0.6667, 0.5, 0.4933], ["Si", 0.8333, 0.8333, 0.4933], ["Si", 0.6667, 1.0, 0.4933], ["Si", 0.8333, 0.3333, 0.4933], ["Si", 0.0, 0.6667, 0.4933], ["Si", 0.0, 0.1667, 0.4933], ["C", 0.1667, 0.6667, 0.4794], ["C", 0.3333, 0.0, 0.4794], ["C", 0.1667, 0.1667, 0.4794], ["C", 0.3333, 0.5, 0.4794], ["C", 0.5, 0.8333, 0.4794], ["C", 0.5, 0.3333, 0.4794], ["C", 0.6667, 0.6667, 0.4794], ["C", 0.8333, 0.0, 0.4794], ["C", 0.6667, 0.1667, 0.4794], ["C", 0.8333, 0.5, 0.4794], ["C", 0.0, 0.8333, 0.4794], ["C", 0.0, 0.3333, 0.4794], ["Si", 0.1667, 0.6667, 0.4378], ["Si", 0.3333, 0.0, 0.4378], ["Si", 0.1667, 0.1667, 0.4378], ["Si", 0.3333, 0.5, 0.4378], ["Si", 0.5, 0.8333, 0.4378], ["Si", 0.5, 0.3333, 0.4378], ["Si", 0.6667, 0.6667, 0.4378], ["Si", 0.8333, 0.0, 0.4378], ["Si", 0.6667, 0.1667, 0.4378], ["Si", 0.8333, 0.5, 0.4378], ["Si", 0.0, 0.8333, 0.4378], ["Si", 0.0, 0.3333, 0.4378], ["C", 1.0, 0.5, 0.424], ["C", 0.1667, 0.8333, 0.424], ["C", 0.0, 0.0, 0.424], ["C", 0.1667, 0.3333, 0.424], ["C", 0.3333, 0.6667, 0.424], ["C", 0.3333, 0.1667, 0.424], ["C", 0.5, 0.5, 0.424], ["C", 0.6667, 0.8333, 0.424], ["C", 0.5, 1.0, 0.424], ["C", 0.6667, 0.3333, 0.424], ["C", 0.8333, 0.6667, 0.424], ["C", 0.8333, 0.1667, 0.424], ["Si", 1.0, 0.5, 0.3823], ["Si", 0.1667, 0.8333, 0.3823], ["Si", 0.0, 0.0, 0.3823], ["Si", 0.1667, 0.3333, 0.3823], ["Si", 0.3333, 0.6667, 0.3823], ["Si", 0.3333, 0.1667, 0.3823], ["Si", 0.5, 0.5, 0.3823], ["Si", 0.6667, 0.8333, 0.3823], ["Si", 0.5, 1.0, 0.3823], ["Si", 0.6667, 0.3333, 0.3823], ["Si", 0.8333, 0.6667, 0.3823], ["Si", 0.8333, 0.1667, 0.3823], ["C", 0.1667, 0.6667, 0.3683], ["C", 0.3333, 0.0, 0.3683], ["C", 0.1667, 0.1667, 0.3683], ["C", 0.3333, 0.5, 0.3683], ["C", 0.5, 0.8333, 0.3683], ["C", 0.5, 0.3333, 0.3683], ["C", 0.6667, 0.6667, 0.3683], ["C", 0.8333, 0.0, 0.3683], ["C", 0.6667, 0.1667, 0.3683], ["C", 0.8333, 0.5, 0.3683], ["C", 0.0, 0.8333, 0.3683], ["C", 0.0, 0.3333, 0.3683], ["H", 0.1667, 0.6667, 0.3447], ["H", 0.3333, 0.0, 0.3447], ["H", 0.1667, 0.1667, 0.3447], ["H", 0.3333, 0.5, 0.3447], ["H", 0.5, 0.8333, 0.3447], ["H", 0.5, 0.3333, 0.3447], ["H", 0.6667, 0.6667, 0.3447], ["H", 0.8333, 0.0, 0.3447], ["H", 0.6667, 0.1667, 0.3447], ["H", 0.8333, 0.5, 0.3447], ["H", 0.0, 0.8333, 0.3447], ["H", 0.0, 0.3333, 0.3447], ["Si", 0.0019, 0.4996, 0.0009], ["Si", 0.1579, 0.8284, 0.0001], ["Si", 0.9905, 0.9908, 0.9969], ["Si", 0.1671, 0.3385, 0.9999], ["Si", 0.3285, 0.6728, 0.9964], ["Si", 0.3305, 0.166, 0.0067], ["Si", 0.5004, 0.5084, 0.9989], ["Si", 0.6625, 0.8339, 0.0024], ["Si", 0.4951, 0.0025, 0.9963], ["Si", 0.6681, 0.3336, 0.9995], ["Si", 0.8264, 0.6625, 0.0032], ["Si", 0.835, 0.1681, 0.9992], ["C", 0.1661, 0.668, 0.015], ["C", 0.3297, 0.9987, 0.0135], ["C", 0.1609, 0.1641, 0.0112], ["C", 0.3335, 0.5057, 0.0125], ["C", 0.4952, 0.8374, 0.0124], ["C", 0.4986, 0.3363, 0.0121], ["C", 0.6621, 0.6664, 0.0162], ["C", 0.8333, 0.0011, 0.0134], ["C", 0.664, 0.165, 0.0123], ["C", 0.8313, 0.4965, 0.0149], ["C", 0.9958, 0.8331, 0.0143], ["C", 0.9998, 0.3318, 0.0144], ["Si", 0.1669, 0.6667, 0.0556], ["Si", 0.3331, 0.9988, 0.0559], ["Si", 0.1645, 0.1656, 0.0555], ["Si", 0.3337, 0.5027, 0.0547], ["Si", 0.4983, 0.8341, 0.0547], ["Si", 0.5006, 0.3348, 0.0557], ["Si", 0.6654, 0.6665, 0.0566], ["Si", 0.8338, 0.0002, 0.0552], ["Si", 0.6664, 0.1657, 0.0548], ["Si", 0.8335, 0.4991, 0.0559], ["Si", 0.9993, 0.8335, 0.0556], ["Si", 0.0001, 0.3334, 0.0556], ["C", 0.1667, 0.5, 0.0693], ["C", 0.3333, 0.8333, 0.0693], ["C", 0.1667, 1.0, 0.0693], ["C", 0.3333, 0.3333, 0.0693], ["C", 0.5, 0.6667, 0.0693], ["C", 0.5, 0.1667, 0.0693], ["C", 0.6667, 0.5, 0.0693], ["C", 0.8333, 0.8333, 0.0693], ["C", 0.6667, 1.0, 0.0693], ["C", 0.8333, 0.3333, 0.0693], ["C", 0.0, 0.6667, 0.0693], ["C", 0.0, 0.1667, 0.0693], ["Si", 0.1667, 0.5, 0.1111], ["Si", 0.3333, 0.8333, 0.1111], ["Si", 0.1667, 1.0, 0.1111], ["Si", 0.3333, 0.3333, 0.1111], ["Si", 0.5, 0.6667, 0.1111], ["Si", 0.5, 0.1667, 0.1111], ["Si", 0.6667, 0.5, 0.1111], ["Si", 0.8333, 0.8333, 0.1111], ["Si", 0.6667, 1.0, 0.1111], ["Si", 0.8333, 0.3333, 0.1111], ["Si", 0.0, 0.6667, 0.1111], ["Si", 0.0, 0.1667, 0.1111], ["C", 0.1667, 0.6667, 0.125], ["C", 0.3333, 0.0, 0.125], ["C", 0.1667, 0.1667, 0.125], ["C", 0.3333, 0.5, 0.125], ["C", 0.5, 0.8333, 0.125], ["C", 0.5, 0.3333, 0.125], ["C", 0.6667, 0.6667, 0.125], ["C", 0.8333, 0.0, 0.125], ["C", 0.6667, 0.1667, 0.125], ["C", 0.8333, 0.5, 0.125], ["C", 0.0, 0.8333, 0.125], ["C", 0.0, 0.3333, 0.125], ["Si", 0.1667, 0.6667, 0.1666], ["Si", 0.3333, 0.0, 0.1666], ["Si", 0.1667, 0.1667, 0.1666], ["Si", 0.3333, 0.5, 0.1666], ["Si", 0.5, 0.8333, 0.1666], ["Si", 0.5, 0.3333, 0.1666], ["Si", 0.6667, 0.6667, 0.1666], ["Si", 0.8333, 0.0, 0.1666], ["Si", 0.6667, 0.1667, 0.1666], ["Si", 0.8333, 0.5, 0.1666], ["Si", 0.0, 0.8333, 0.1666], ["Si", 0.0, 0.3333, 0.1666], ["C", 1.0, 0.5, 0.1803], ["C", 0.1667, 0.8333, 0.1803], ["C", 0.0, 0.0, 0.1803], ["C", 0.1667, 0.3333, 0.1803], ["C", 0.3333, 0.6667, 0.1803], ["C", 0.3333, 0.1667, 0.1803], ["C", 0.5, 0.5, 0.1803], ["C", 0.6667, 0.8333, 0.1803], ["C", 0.5, 1.0, 0.1803], ["C", 0.6667, 0.3333, 0.1803], ["C", 0.8333, 0.6667, 0.1803], ["C", 0.8333, 0.1667, 0.1803], ["Si", 1.0, 0.5, 0.2221], ["Si", 0.1667, 0.8333, 0.2221], ["Si", 0.0, 0.0, 0.2221], ["Si", 0.1667, 0.3333, 0.2221], ["Si", 0.3333, 0.6667, 0.2221], ["Si", 0.3333, 0.1667, 0.2221], ["Si", 0.5, 0.5, 0.2221], ["Si", 0.6667, 0.8333, 0.2221], ["Si", 0.5, 1.0, 0.2221], ["Si", 0.6667, 0.3333, 0.2221], ["Si", 0.8333, 0.6667, 0.2221], ["Si", 0.8333, 0.1667, 0.2221], ["C", 0.1667, 0.6667, 0.236], ["C", 0.3333, 0.0, 0.236], ["C", 0.1667, 0.1667, 0.236], ["C", 0.3333, 0.5, 0.236], ["C", 0.5, 0.8333, 0.236], ["C", 0.5, 0.3333, 0.236], ["C", 0.6667, 0.6667, 0.236], ["C", 0.8333, 0.0, 0.236], ["C", 0.6667, 0.1667, 0.236], ["C", 0.8333, 0.5, 0.236], ["C", 0.0, 0.8333, 0.236], ["C", 0.0, 0.3333, 0.236], ["H", 0.1667, 0.6667, 0.2596], ["H", 0.3333, 0.0, 0.2596], ["H", 0.1667, 0.1667, 0.2596], ["H", 0.3333, 0.5, 0.2596], ["H", 0.5, 0.8333, 0.2596], ["H", 0.5, 0.3333, 0.2596], ["H", 0.6667, 0.6667, 0.2596], ["H", 0.8333, 0.0, 0.2596], ["H", 0.6667, 0.1667, 0.2596], ["H", 0.8333, 0.5, 0.2596], ["H", 0.0, 0.8333, 0.2596], ["H", 0.0, 0.3333, 0.2596], ["O", 0.3019, 0.0869, 0.8786], ["Si", 0.244, 0.1717, 0.7823], ["N", 0.3243, 0.2877, 0.6924], ["Si", 0.8552, 0.2221, 0.8181], ["N", 0.2177, 0.6884, 0.8107], ["O", 0.0165, 0.3403, 0.6997], ["O", 0.0035, 0.7328, 0.8029], ["N", 0.8901, 0.3986, 0.8126], ["O", 0.7883, 0.3929, 0.6958], ["O", 0.721, 0.1839, 0.9159], ["N", 0.3442, 0.6889, 0.6428], ["N", 0.7548, 0.7703, 0.9203], ["O", 0.8172, 0.3368, 0.7511], ["O", 0.735, 0.8192, 0.8569], ["Ti", 0.9609, 0.0725, 0.7959], ["O", 0.097, 0.543, 0.8569], ["O", 0.0096, 0.3469, 0.9182], ["Ti", 0.6892, 0.2168, 0.6748], ["N", 0.845, 0.9592, 0.6887], ["Si", 0.2435, 0.5893, 0.8374], ["O", 0.8907, 0.6499, 0.8603], ["O", 0.5426, 0.253, 0.8506], ["O", 0.2433, 0.4536, 0.82], ["O", 0.9483, 0.6054, 0.9113], ["O", 0.8449, 0.1698, 0.9636], ["Ti", 0.7595, 0.7024, 0.8819], ["Si", 0.9121, 0.9342, 0.9265], ["O", 0.9739, 0.179, 0.8296], ["N", 0.4187, 0.0256, 0.8102], ["Ti", 0.888, 0.8447, 0.6653], ["O", 0.6479, 0.8204, 0.6386], ["O", 0.6661, 0.8184, 0.967], ["Si", 0.6941, 0.9376, 0.7051], ["O", 0.5259, 0.5368, 0.9627], ["O", 0.5375, 0.0618, 0.7526], ["N", 0.3786, 0.3304, 0.7948], ["Ti", 0.0601, 0.7652, 0.8897], ["O", 0.5417, 0.5595, 0.8195], ["N", 0.8248, 0.1334, 0.7845], ["Si", 0.7283, 0.4846, 0.7154], ["O", 0.7039, 0.1385, 0.836], ["O", 0.6771, 0.552, 0.6882], ["O", 0.5233, 0.9845, 0.6411], ["O", 0.9798, 0.9784, 0.9605], ["O", 0.0052, 0.8954, 0.9022], ["O", 0.6105, 0.2756, 0.7883], ["Ti", 0.2042, 0.8785, 0.8135], ["Si", 0.3731, 0.416, 0.8253], ["Si", 0.4305, 0.2541, 0.8754], ["O", 0.5813, 0.39, 0.7355], ["N", 0.1598, 0.819, 0.6424], ["Si", 0.4747, 0.117, 0.7784], ["O", 0.8767, 0.5935, 0.7322], ["O", 0.5692, 0.8211, 0.7987], ["O", 0.4079, 0.6874, 0.7544], ["O", 0.1788, 0.3516, 0.9641], ["O", 0.3331, 0.1833, 0.6389], ["O", 0.4791, 0.9876, 0.8661], ["Si", 0.7862, 0.3866, 0.7831], ["O", 0.5059, 0.2778, 0.9082], ["Ti", 0.9295, 0.1678, 0.6776], ["N", 0.15, 0.82, 0.9627], ["Ti", 0.9893, 0.5925, 0.8318], ["Ti", 0.9891, 0.4705, 0.7208], ["N", 0.4035, 0.65, 0.8572], ["Ti", 0.1592, 0.6728, 0.6603], ["O", 0.5743, 0.5676, 0.8873], ["N", 0.7479, 0.1223, 0.7027], ["N", 0.1773, 0.8409, 0.8533], ["O", 0.1886, 0.3252, 0.6417], ["O", 0.6554, 0.3203, 0.9635], ["N", 0.6809, 0.9146, 0.7417], ["Ti", 0.172, 0.4807, 0.939], ["Si", 0.4039, 0.5207, 0.8817], ["N", 0.0103, 0.5026, 0.9638], ["Ti", 0.8639, 0.7433, 0.7751], ["Si", 0.5769, 0.7719, 0.7641], ["Ti", 0.5753, 0.1909, 0.934], ["O", 0.3474, 0.1347, 0.7598], ["N", 0.6438, 0.6558, 0.7631], ["Si", 0.3193, 0.9425, 0.8778], ["O", 0.1149, 0.6528, 0.7021], ["N", 0.4891, 0.4748, 0.6419], ["Si", 0.3302, 0.3182, 0.6565], ["O", 0.9884, 0.8654, 0.7487], ["O", 0.5152, 0.1704, 0.6878], ["Ti", 0.3831, 0.1839, 0.7125], ["N", 0.8294, 0.1855, 0.6457], ["O", 0.2352, 0.9922, 0.7101], ["N", 0.3632, 0.3618, 0.8617], ["N", 0.4609, 0.0032, 0.9578], ["Ti", 0.5773, 0.7395, 0.833], ["O", 0.6714, 0.3656, 0.6411], ["O", 0.2093, 0.8113, 0.7568], ["Ti", 0.2402, 0.6704, 0.7689], ["Si", 0.3046, 0.8375, 0.9456], ["Ti", 0.9706, 0.6406, 0.9501], ["Si", 0.6524, 0.5048, 0.6541], ["Ti", 0.0977, 0.823, 0.7231], ["O", 0.7947, 0.6524, 0.6389], ["Si", 0.5403, 0.1062, 0.8391], ["O", 0.5401, 0.8358, 0.6882], ["O", 0.1602, 0.037, 0.8053], ["O", 0.9983, 0.9997, 0.6398], ["Ti", 0.7275, 0.1133, 0.7491], ["O", 0.8487, 0.8735, 0.7979], ["O", 0.0961, 0.5048, 0.7533], ["Si", 0.5069, 0.8272, 0.6533], ["O", 0.1078, 0.177, 0.7682], ["O", 0.8936, 0.0665, 0.915], ["N", 0.2604, 0.8402, 0.9086], ["O", 0.3062, 0.5016, 0.9097], ["Si", 0.6788, 0.6836, 0.9522], ["N", 0.8107, 0.6533, 0.9662], ["O", 0.0153, 0.5124, 0.6402], ["N", 0.3152, 0.6862, 0.9584], ["Si", 0.8719, 0.1967, 0.9279], ["O", 0.979, 0.7974, 0.6892], ["O", 0.7667, 0.5296, 0.7856], ["Ti", 0.5699, 0.4697, 0.7752]]}, "structure_after_r2scan": {"lattice_angstrom": [[9.228, 5.328, 0.0], [-9.228, 5.328, 0.0], [0.0, 0.0, 45.344]], "sites_fractional": [["Si", 0.0029, 0.5015, 0.6045], ["Si", 0.1612, 0.8332, 0.6057], ["Si", 0.0026, 0.0072, 0.6041], ["Si", 0.1725, 0.3332, 0.6059], ["Si", 0.3314, 0.6711, 0.605], ["Si", 0.3345, 0.1667, 0.6032], ["Si", 0.4978, 0.4977, 0.6046], ["Si", 0.6628, 0.8306, 0.6022], ["Si", 0.5029, 0.9984, 0.6053], ["Si", 0.6674, 0.3373, 0.6041], ["Si", 0.8303, 0.6665, 0.6023], ["Si", 0.8342, 0.1679, 0.607], ["C", 0.1655, 0.6683, 0.5902], ["C", 0.3342, 0.9984, 0.5921], ["C", 0.1687, 0.1686, 0.5896], ["C", 0.3335, 0.5027, 0.5917], ["C", 0.4986, 0.8339, 0.5891], ["C", 0.5011, 0.3339, 0.5896], ["C", 0.664, 0.6641, 0.5897], ["C", 0.8321, 0.0012, 0.5912], ["C", 0.6676, 0.1693, 0.5923], ["C", 0.8354, 0.5014, 0.5905], ["C", 0.9967, 0.8359, 0.5908], ["C", 0.003, 0.333, 0.5924], ["Si", 0.1667, 0.6671, 0.549], ["Si", 0.3336, 0.9991, 0.5495], ["Si", 0.1668, 0.1672, 0.5486], ["Si", 0.3332, 0.5004, 0.5494], ["Si", 0.499, 0.8333, 0.5484], ["Si", 0.5003, 0.3334, 0.5486], ["Si", 0.6656, 0.6656, 0.5484], ["Si", 0.8333, 0.0007, 0.5492], ["Si", 0.6667, 0.167, 0.5496], ["Si", 0.8339, 0.5002, 0.5487], ["Si", 0.9994, 0.8338, 0.5489], ["Si", 0.0009, 0.3329, 0.5497], ["C", 0.1667, 0.5, 0.5351], ["C", 0.3333, 0.8333, 0.5351], ["C", 0.1667, 1.0, 0.5351], ["C", 0.3333, 0.3333, 0.5351], ["C", 0.5, 0.6667, 0.5351], ["C", 0.5, 0.1667, 0.5351], ["C", 0.6667, 0.5, 0.5351], ["C", 0.8333, 0.8333, 0.5351], ["C", 0.6667, 1.0, 0.5351], ["C", 0.8333, 0.3333, 0.5351], ["C", 0.0, 0.6667, 0.5351], ["C", 0.0, 0.1667, 0.5351], ["Si", 0.1667, 0.5, 0.4933], ["Si", 0.3333, 0.8333, 0.4933], ["Si", 0.1667, 1.0, 0.4933], ["Si", 0.3333, 0.3333, 0.4933], ["Si", 0.5, 0.6667, 0.4933], ["Si", 0.5, 0.1667, 0.4933], ["Si", 0.6667, 0.5, 0.4933], ["Si", 0.8333, 0.8333, 0.4933], ["Si", 0.6667, 1.0, 0.4933], ["Si", 0.8333, 0.3333, 0.4933], ["Si", 0.0, 0.6667, 0.4933], ["Si", 0.0, 0.1667, 0.4933], ["C", 0.1667, 0.6667, 0.4794], ["C", 0.3333, 0.0, 0.4794], ["C", 0.1667, 0.1667, 0.4794], ["C", 0.3333, 0.5, 0.4794], ["C", 0.5, 0.8333, 0.4794], ["C", 0.5, 0.3333, 0.4794], ["C", 0.6667, 0.6667, 0.4794], ["C", 0.8333, 0.0, 0.4794], ["C", 0.6667, 0.1667, 0.4794], ["C", 0.8333, 0.5, 0.4794], ["C", 0.0, 0.8333, 0.4794], ["C", 0.0, 0.3333, 0.4794], ["Si", 0.1667, 0.6667, 0.4378], ["Si", 0.3333, 0.0, 0.4378], ["Si", 0.1667, 0.1667, 0.4378], ["Si", 0.3333, 0.5, 0.4378], ["Si", 0.5, 0.8333, 0.4378], ["Si", 0.5, 0.3333, 0.4378], ["Si", 0.6667, 0.6667, 0.4378], ["Si", 0.8333, 0.0, 0.4378], ["Si", 0.6667, 0.1667, 0.4378], ["Si", 0.8333, 0.5, 0.4378], ["Si", 0.0, 0.8333, 0.4378], ["Si", 0.0, 0.3333, 0.4378], ["C", 1.0, 0.5, 0.424], ["C", 0.1667, 0.8333, 0.424], ["C", 0.0, 0.0, 0.424], ["C", 0.1667, 0.3333, 0.424], ["C", 0.3333, 0.6667, 0.424], ["C", 0.3333, 0.1667, 0.424], ["C", 0.5, 0.5, 0.424], ["C", 0.6667, 0.8333, 0.424], ["C", 0.5, 1.0, 0.424], ["C", 0.6667, 0.3333, 0.424], ["C", 0.8333, 0.6667, 0.424], ["C", 0.8333, 0.1667, 0.424], ["Si", 1.0, 0.5, 0.3823], ["Si", 0.1667, 0.8333, 0.3823], ["Si", 0.0, 0.0, 0.3823], ["Si", 0.1667, 0.3333, 0.3823], ["Si", 0.3333, 0.6667, 0.3823], ["Si", 0.3333, 0.1667, 0.3823], ["Si", 0.5, 0.5, 0.3823], ["Si", 0.6667, 0.8333, 0.3823], ["Si", 0.5, 1.0, 0.3823], ["Si", 0.6667, 0.3333, 0.3823], ["Si", 0.8333, 0.6667, 0.3823], ["Si", 0.8333, 0.1667, 0.3823], ["C", 0.1667, 0.6667, 0.3683], ["C", 0.3333, 0.0, 0.3683], ["C", 0.1667, 0.1667, 0.3683], ["C", 0.3333, 0.5, 0.3683], ["C", 0.5, 0.8333, 0.3683], ["C", 0.5, 0.3333, 0.3683], ["C", 0.6667, 0.6667, 0.3683], ["C", 0.8333, 0.0, 0.3683], ["C", 0.6667, 0.1667, 0.3683], ["C", 0.8333, 0.5, 0.3683], ["C", 0.0, 0.8333, 0.3683], ["C", 0.0, 0.3333, 0.3683], ["H", 0.1667, 0.6667, 0.3447], ["H", 0.3333, 0.0, 0.3447], ["H", 0.1667, 0.1667, 0.3447], ["H", 0.3333, 0.5, 0.3447], ["H", 0.5, 0.8333, 0.3447], ["H", 0.5, 0.3333, 0.3447], ["H", 0.6667, 0.6667, 0.3447], ["H", 0.8333, 0.0, 0.3447], ["H", 0.6667, 0.1667, 0.3447], ["H", 0.8333, 0.5, 0.3447], ["H", 0.0, 0.8333, 0.3447], ["H", 0.0, 0.3333, 0.3447], ["Si", 0.0032, 0.4993, 0.0], ["Si", 0.161, 0.828, 1.0], ["Si", 0.9931, 0.9898, 0.9966], ["Si", 0.1691, 0.3371, 0.9999], ["Si", 0.3298, 0.6688, 0.997], ["Si", 0.3322, 0.1652, 0.0062], ["Si", 0.5035, 0.5077, 0.9988], ["Si", 0.6652, 0.8329, 0.0019], ["Si", 0.4968, 0.9994, 0.9965], ["Si", 0.6692, 0.3313, 0.9996], ["Si", 0.8292, 0.6616, 0.0034], ["Si", 0.838, 0.1671, 0.999], ["C", 0.1674, 0.6666, 0.0149], ["C", 0.3318, 0.9983, 0.0134], ["C", 0.1625, 0.1629, 0.0114], ["C", 0.3355, 0.5033, 0.0127], ["C", 0.4974, 0.8348, 0.0125], ["C", 0.5005, 0.3354, 0.0122], ["C", 0.6645, 0.6661, 0.0162], ["C", 0.8351, 0.0, 0.0132], ["C", 0.6664, 0.1633, 0.0122], ["C", 0.8327, 0.4951, 0.0148], ["C", 0.9983, 0.8325, 0.0143], ["C", 0.0017, 0.3318, 0.0141], ["Si", 0.1667, 0.6662, 0.0554], ["Si", 0.3332, 0.9988, 0.0558], ["Si", 0.1647, 0.1653, 0.0554], ["Si", 0.3341, 0.5022, 0.0547], ["Si", 0.4989, 0.8337, 0.0546], ["Si", 0.5006, 0.3345, 0.0557], ["Si", 0.6657, 0.6665, 0.0564], ["Si", 0.8341, 0.9999, 0.055], ["Si", 0.6668, 0.1652, 0.0546], ["Si", 0.8337, 0.4985, 0.0557], ["Si", 0.9996, 0.8334, 0.0555], ["Si", 0.0004, 0.3337, 0.0553], ["C", 0.1667, 0.5, 0.0693], ["C", 0.3333, 0.8333, 0.0693], ["C", 0.1667, 1.0, 0.0693], ["C", 0.3333, 0.3333, 0.0693], ["C", 0.5, 0.6667, 0.0693], ["C", 0.5, 0.1667, 0.0693], ["C", 0.6667, 0.5, 0.0693], ["C", 0.8333, 0.8333, 0.0693], ["C", 0.6667, 1.0, 0.0693], ["C", 0.8333, 0.3333, 0.0693], ["C", 0.0, 0.6667, 0.0693], ["C", 0.0, 0.1667, 0.0693], ["Si", 0.1667, 0.5, 0.1111], ["Si", 0.3333, 0.8333, 0.1111], ["Si", 0.1667, 1.0, 0.1111], ["Si", 0.3333, 0.3333, 0.1111], ["Si", 0.5, 0.6667, 0.1111], ["Si", 0.5, 0.1667, 0.1111], ["Si", 0.6667, 0.5, 0.1111], ["Si", 0.8333, 0.8333, 0.1111], ["Si", 0.6667, 1.0, 0.1111], ["Si", 0.8333, 0.3333, 0.1111], ["Si", 0.0, 0.6667, 0.1111], ["Si", 0.0, 0.1667, 0.1111], ["C", 0.1667, 0.6667, 0.125], ["C", 0.3333, 0.0, 0.125], ["C", 0.1667, 0.1667, 0.125], ["C", 0.3333, 0.5, 0.125], ["C", 0.5, 0.8333, 0.125], ["C", 0.5, 0.3333, 0.125], ["C", 0.6667, 0.6667, 0.125], ["C", 0.8333, 0.0, 0.125], ["C", 0.6667, 0.1667, 0.125], ["C", 0.8333, 0.5, 0.125], ["C", 0.0, 0.8333, 0.125], ["C", 0.0, 0.3333, 0.125], ["Si", 0.1667, 0.6667, 0.1666], ["Si", 0.3333, 0.0, 0.1666], ["Si", 0.1667, 0.1667, 0.1666], ["Si", 0.3333, 0.5, 0.1666], ["Si", 0.5, 0.8333, 0.1666], ["Si", 0.5, 0.3333, 0.1666], ["Si", 0.6667, 0.6667, 0.1666], ["Si", 0.8333, 0.0, 0.1666], ["Si", 0.6667, 0.1667, 0.1666], ["Si", 0.8333, 0.5, 0.1666], ["Si", 0.0, 0.8333, 0.1666], ["Si", 0.0, 0.3333, 0.1666], ["C", 1.0, 0.5, 0.1803], ["C", 0.1667, 0.8333, 0.1803], ["C", 0.0, 0.0, 0.1803], ["C", 0.1667, 0.3333, 0.1803], ["C", 0.3333, 0.6667, 0.1803], ["C", 0.3333, 0.1667, 0.1803], ["C", 0.5, 0.5, 0.1803], ["C", 0.6667, 0.8333, 0.1803], ["C", 0.5, 1.0, 0.1803], ["C", 0.6667, 0.3333, 0.1803], ["C", 0.8333, 0.6667, 0.1803], ["C", 0.8333, 0.1667, 0.1803], ["Si", 1.0, 0.5, 0.2221], ["Si", 0.1667, 0.8333, 0.2221], ["Si", 0.0, 0.0, 0.2221], ["Si", 0.1667, 0.3333, 0.2221], ["Si", 0.3333, 0.6667, 0.2221], ["Si", 0.3333, 0.1667, 0.2221], ["Si", 0.5, 0.5, 0.2221], ["Si", 0.6667, 0.8333, 0.2221], ["Si", 0.5, 1.0, 0.2221], ["Si", 0.6667, 0.3333, 0.2221], ["Si", 0.8333, 0.6667, 0.2221], ["Si", 0.8333, 0.1667, 0.2221], ["C", 0.1667, 0.6667, 0.236], ["C", 0.3333, 0.0, 0.236], ["C", 0.1667, 0.1667, 0.236], ["C", 0.3333, 0.5, 0.236], ["C", 0.5, 0.8333, 0.236], ["C", 0.5, 0.3333, 0.236], ["C", 0.6667, 0.6667, 0.236], ["C", 0.8333, 0.0, 0.236], ["C", 0.6667, 0.1667, 0.236], ["C", 0.8333, 0.5, 0.236], ["C", 0.0, 0.8333, 0.236], ["C", 0.0, 0.3333, 0.236], ["H", 0.1667, 0.6667, 0.2596], ["H", 0.3333, 0.0, 0.2596], ["H", 0.1667, 0.1667, 0.2596], ["H", 0.3333, 0.5, 0.2596], ["H", 0.5, 0.8333, 0.2596], ["H", 0.5, 0.3333, 0.2596], ["H", 0.6667, 0.6667, 0.2596], ["H", 0.8333, 0.0, 0.2596], ["H", 0.6667, 0.1667, 0.2596], ["H", 0.8333, 0.5, 0.2596], ["H", 0.0, 0.8333, 0.2596], ["H", 0.0, 0.3333, 0.2596], ["O", 0.3215, 0.0589, 0.8779], ["Si", 0.2706, 0.1418, 0.7822], ["N", 0.34, 0.2734, 0.6927], ["Si", 0.8782, 0.1915, 0.8175], ["N", 0.2445, 0.6615, 0.8097], ["O", 0.0319, 0.3059, 0.6975], ["O", 0.0318, 0.7044, 0.8013], ["N", 0.9161, 0.3686, 0.812], ["O", 0.8124, 0.3746, 0.6966], ["O", 0.7299, 0.1768, 0.9158], ["N", 0.3343, 0.6978, 0.6431], ["N", 0.7661, 0.7698, 0.9201], ["O", 0.844, 0.3091, 0.7506], ["O", 0.7556, 0.7789, 0.8573], ["Ti", 0.9863, 0.0416, 0.7952], ["O", 0.1215, 0.5174, 0.8561], ["O", 0.0186, 0.3482, 0.9182], ["Ti", 0.7108, 0.1952, 0.6762], ["N", 0.8556, 0.9224, 0.6835], ["Si", 0.2675, 0.5624, 0.8366], ["O", 0.9199, 0.6351, 0.8579], ["O", 0.564, 0.2249, 0.8515], ["O", 0.2667, 0.4263, 0.8194], ["O", 0.9267, 0.6173, 0.91], ["O", 0.8534, 0.1693, 0.9635], ["Ti", 0.7726, 0.67, 0.8855], ["Si", 0.9244, 0.9328, 0.9254], ["O", 0.9954, 0.146, 0.8291], ["N", 0.4448, 0.9986, 0.8102], ["Ti", 0.955, 0.8356, 0.6633], ["O", 0.6335, 0.8091, 0.6375], ["O", 0.6707, 0.8175, 0.9665], ["Si", 0.7122, 0.9078, 0.7028], ["O", 0.5325, 0.5376, 0.9628], ["O", 0.5662, 0.0299, 0.7531], ["N", 0.4036, 0.299, 0.7958], ["Ti", 0.0685, 0.7628, 0.8867], ["O", 0.5639, 0.5315, 0.8195], ["N", 0.8495, 0.1025, 0.7839], ["Si", 0.7485, 0.4637, 0.7161], ["O", 0.7269, 0.1101, 0.836], ["O", 0.69, 0.5273, 0.6897], ["O", 0.5256, 0.9832, 0.6417], ["O", 0.9867, 0.9756, 0.9601], ["O", 0.0216, 0.8971, 0.9015], ["O", 0.636, 0.2469, 0.7879], ["Ti", 0.2315, 0.8506, 0.8126], ["Si", 0.396, 0.389, 0.8253], ["Si", 0.4473, 0.2269, 0.8749], ["O", 0.6026, 0.3629, 0.7362], ["N", 0.1282, 0.818, 0.6427], ["Si", 0.5019, 0.0881, 0.778], ["O", 0.8923, 0.5716, 0.7346], ["O", 0.6004, 0.7969, 0.7981], ["O", 0.4355, 0.6605, 0.7543], ["O", 0.1835, 0.3499, 0.9641], ["O", 0.3384, 0.1806, 0.6387], ["O", 0.499, 0.9595, 0.8669], ["Si", 0.8116, 0.358, 0.7827], ["O", 0.5118, 0.2559, 0.9087], ["Ti", 0.9451, 0.1319, 0.6724], ["N", 0.156, 0.8189, 0.9624], ["Ti", 0.0132, 0.5657, 0.8312], ["Ti", 0.0104, 0.4342, 0.7191], ["N", 0.4269, 0.6237, 0.8568], ["Ti", 0.1498, 0.6708, 0.6606], ["O", 0.5875, 0.5399, 0.892], ["N", 0.7682, 0.0934, 0.7015], ["N", 0.2001, 0.8154, 0.8523], ["O", 0.2001, 0.3262, 0.6423], ["O", 0.657, 0.3156, 0.9637], ["N", 0.7083, 0.8839, 0.7397], ["Ti", 0.1869, 0.4782, 0.9378], ["Si", 0.4208, 0.4963, 0.8823], ["N", 0.0099, 0.5046, 0.9627], ["Ti", 0.889, 0.711, 0.7745], ["Si", 0.6057, 0.7459, 0.7635], ["Ti", 0.584, 0.1797, 0.935], ["O", 0.3741, 0.1058, 0.7596], ["N", 0.6698, 0.6266, 0.7637], ["Si", 0.3375, 0.9134, 0.8775], ["O", 0.1312, 0.6257, 0.7009], ["N", 0.4983, 0.4751, 0.6432], ["Si", 0.3412, 0.3157, 0.6572], ["O", 0.0188, 0.8458, 0.7495], ["O", 0.5351, 0.1589, 0.6883], ["Ti", 0.3995, 0.1663, 0.7116], ["N", 0.8368, 0.1726, 0.6451], ["O", 0.2511, 0.9702, 0.7088], ["N", 0.386, 0.3395, 0.8622], ["N", 0.465, 0.9947, 0.958], ["Ti", 0.6023, 0.7125, 0.8326], ["O", 0.679, 0.3653, 0.641], ["O", 0.2377, 0.784, 0.7555], ["Ti", 0.2655, 0.6398, 0.7677], ["Si", 0.3082, 0.8285, 0.9457], ["Ti", 0.9746, 0.6445, 0.9489], ["Si", 0.6614, 0.5011, 0.6552], ["Ti", 0.1237, 0.801, 0.7246], ["O", 0.8026, 0.654, 0.6399], ["Si", 0.5633, 0.0784, 0.8396], ["O", 0.5474, 0.8248, 0.6882], ["O", 0.1848, 0.0064, 0.8049], ["O", 0.0122, 0.0228, 0.6402], ["Ti", 0.7557, 0.0834, 0.7482], ["O", 0.8757, 0.8433, 0.7976], ["O", 0.1247, 0.4762, 0.751], ["Si", 0.5049, 0.8241, 0.6541], ["O", 0.1361, 0.1494, 0.768], ["O", 0.9086, 0.0681, 0.9148], ["N", 0.2635, 0.8145, 0.9085], ["O", 0.3184, 0.4831, 0.9095], ["Si", 0.6855, 0.6842, 0.9519], ["N", 0.8166, 0.6531, 0.9664], ["O", 0.0156, 0.5109, 0.6406], ["N", 0.3174, 0.6772, 0.9588], ["Si", 0.8827, 0.1952, 0.9278], ["O", 0.9875, 0.7537, 0.6919], ["O", 0.7902, 0.4998, 0.787], ["Ti", 0.5941, 0.4405, 0.7759]]}, "definitions": "The barrier for holes is the channel's valence edge less the insulator's, and that for electrons is the insulator's conduction edge less the channel's. By our own rule, the glass's valence edge passes over one filled level for every 20 anions, which in oxides usually puts it 0.2 to 0.7 eV under the highest, and with nitrogen can put it further. Its conduction edge passes over up to as many empty levels that are spread over fewer than ten atoms.", "run_times": ["r²SCAN and HSE06 on the channel's crystal (8 atoms): 8 s on 16 vCPUs (Intel Xeon).", "melt, quench and vibrations of the glass with PET-MAD, 6 runs (115 atoms): 1,496 to 3,101 s each on 4 vCPUs (AMD EPYC).", "r²SCAN relaxation of the glass in the DFT code, 6 runs (115 atoms): 349 to 1,073 s each on 16 vCPUs (Intel Xeon).", "levels of the glass in the DFT code, once with HSE06 and twice with dielectric-dependent PBE0, 6 runs (115 atoms): 582 to 804 s each on 16 vCPUs (Intel Xeon).", "melt and quench of the insulator on the channel with PET-MAD, 10 runs (288 atoms): 1,147 to 1,792 s each on 16 vCPUs (AMD EPYC).", "r²SCAN relaxation of the stack in the DFT code, 10 runs (384 atoms): 195 to 836 s each on 16 vCPUs (Intel Xeon)."]}